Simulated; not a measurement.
{"formula": "CuGa3", "space_group": "Immm", "property": "orbital make-up of the electronic states", "method": {"name": "r²SCAN, with Löwdin's projections of the states", "program": "our DFT code", "known_error": "In our tests on 61 crystals, our DFT code and VASP agreed within 0.05 eV on a centre and 1 point on a share nine times in ten, but another choice of orbitals often changes a share by 10 to 60% of itself, and typically moves a centre by 0.1 eV, or by 0.3 for an early metal's d and 0.7 for a metal's p."}, "notes": ["Our DFT code projects the states on free atoms' orbitals, made orthogonal by Löwdin's method, and our own script averages over energy, so counts and shares are approximate.", "A shell's centre is the mean energy of the middle 80% of its filled states, over all its element's atoms, and its marks are the means around their 10% and 90% points. Its count includes its share of the bonds, so a formally empty shell has one too.", "Energies are from the Fermi level, and states are counted down to −12 eV, or −17 for Ga 4s and Ga 4p. A shell may have gaps between its marks, so its centre is a mean and needn't be a level. Weight in a distant band can pull a mark far out, and the centre too.", "Densities of states are of both spins, and are converged to about 5%, except beside narrow peaks and in dips. Those at the Fermi level are averaged over about 0.1 eV, so beside a steep edge they take in its tail.", "The rest of the states lies in shells that aren't named, such as most elements' outer s, or in no orbital, as between the atoms. Most metals' empty p shells aren't projected on, so their neighbours' counts and shares take in part of that weight."], "structure": {"cell": {"a": 4.007, "b": 5.778, "c": 11.506}, "sites": [["Cu", "4i", 0, 0, 0.1659], ["Ga", "4g", 0, 0.2795, 0], ["Ga", "8l", 0, 0.2406, 0.3451]], "relaxed_in": "r²SCAN", "starting_structure": "a calculated one from the Alexandria database"}, "values": {"filled_shells": {"Cu 3d": {"electrons_per_atom": 9.6, "centre_eV": -3.98, "lower_mark_eV": -5.0, "upper_mark_eV": -3.0}, "Ga 4s": {"electrons_per_atom": 1.1, "centre_eV": -6.31, "lower_mark_eV": -9.9, "upper_mark_eV": -1.7}, "Ga 4p": {"electrons_per_atom": 2.1, "centre_eV": -3.78, "lower_mark_eV": -8.7, "upper_mark_eV": -0.7}}, "states_at_the_fermi_level_per_eV_per_atom": 0.32, "mean_states_per_eV_per_atom_in_ranges_from_the_fermi_level": {"−1.5 to 0 eV": 0.35, "−0.3 to 0 eV": 0.32, "0 to 0.3 eV": 0.32, "0 to 1.5 eV": 0.3}, "shares_at_the_fermi_level_percent": {"Ga 4p": 70, "Ga 4s": 17, "Cu 3d": 8, "the rest": 5}, "states_at_the_fermi_level_per_eV_per_atom_of_its_element": {"Cu 3d": 0.099, "Ga 4s": 0.074, "Ga 4p": 0.3}}, "ground_state": {"method": "r²SCAN", "program": "our DFT code", "energy_above_hull_meV_per_atom": 41, "magnetic_order": "none"}, "notes_on_the_results": {"notes": ["Within 1.5 eV of the Fermi level the density of states, per eV and atom and averaged over about 0.1 eV, is highest (0.42) at −1.25 eV. Within 1.5 eV of the Fermi level it is lowest (0.28) at +0.60 eV."]}, "run_times": {"this_property": ["Our DFT code, r²SCAN single point with density of states (8 atoms, 9×9×9 k-mesh, 17×17×17 k-mesh for the density of states): 32 s on 16 vCPUs (AMD EPYC)."]}}